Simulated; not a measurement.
{"formula": "Ba2H3I", "space_group": "P-3m1", "property": "electronic permittivity and Born charges", "method": {"name": "HSE06 perturbation theory, with the ions held, on the structure from r²SCAN", "program": "dft", "known_error": "In our tests of HSE06 on 19 crystals without moments, the electronic permittivity was typically 2% from the measured one, and at worst 35% too low."}, "notes": ["The indices and the reflectance, at normal incidence, hold well below the gap and above the vibrations, and the polarisability is by Clausius and Mossotti's relation. A single permittivity is a mean over directions, and the single index and the reflectance follow from the mean electronic permittivity. The principal indices are listed lowest first, and the birefringence is their spread.", "Tensors have x along a and y in the plane of a and b, and a Born tensor is that of the atom at its site's listed position, with a row for each direction of the field. An element's sites are numbered in the structure's order.", "The structure's stability wasn't tested in HSE06.", "The values leave out spin–orbit coupling.", "The remaining notes are on the crystal's structure and ground state.", "The gap in r²SCAN is typically 20 to 30% too narrow, by our tests."], "structure": {"cell": {"a": 4.511, "c": 8.094}, "sites": [["Ba", "2d", "1/3", "2/3", 0.184], ["H", "1a", 0, 0, 0], ["H", "2d", "1/3", "2/3", 0.8564], ["I", "1b", 0, 0, 0.5]], "relaxed_in": "r²SCAN", "starting_structure": "a calculated one from the Materials Project"}, "values": {"electronic_permittivity": 4.11, "refractive_index": 2.03, "principal_refractive_indices": [1.999, 2.04, 2.04], "birefringence": 0.041, "reflectance_below_the_gap": 0.115, "electronic_polarisability_Å3_per_formula_unit": 17.3, "electronic_permittivity_tensor": [[4.16, 0, 0], [0, 4.16, 0], [0, 0, 4.0]], "born_charges_e": [{"site": "Ba", "mean": 2.34, "tensor": [[2.38, 0, 0], [0, 2.38, 0], [0, 0, 2.26]]}, {"site": "H1", "mean": -1.19, "tensor": [[-1.3, 0, 0], [0, -1.3, 0], [0, 0, -0.98]]}, {"site": "H2", "mean": -1.11, "tensor": [[-1.17, 0, 0], [0, -1.17, 0], [0, 0, -0.99]]}, {"site": "I", "mean": -1.27, "tensor": [[-1.13, 0, 0], [0, -1.13, 0], [0, 0, -1.55]]}]}, "ground_state": {"method": "r²SCAN", "program": "dft", "energy_above_hull_meV_per_atom": 0, "magnetic_order": "none"}, "run_times": {"this_property": ["HSE06 single point (6 atoms, 36 k-points): 8 s on 16 vCPUs (Intel Xeon).", "HSE06 DFPT permittivity and Born charges with their ground state (6 atoms, 36 k-points, further k-points of its own for the field's response): 18 s on 16 vCPUs (AMD EPYC).", "Together these used 6.9 vCPU-minutes."]}}